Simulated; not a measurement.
{"formula": "Y3ReO7", "space_group": "C222_1", "property": "refractive index and optical absorption", "method": {"name": "r²SCAN by independent particles, moved to HSE06's gap, without excitons, local fields, phonons or spin–orbit coupling", "program": "dft", "known_error": "We have no test on magnets, and in our tests on 54 other crystals with direct gaps over 1.2 eV, it missed the refractive index measured below the gap by 3% on average."}, "notes": ["Spin–orbit coupling, which is left out, may change the gap and this spectrum.", "The onsets share the error of HSE06's gap. In our one test on a magnet of a 4d or 5d metal HSE06's gap was about 2 eV wider than the measured one, and in 44 magnetic insulators of 3d metals it missed by 0.7 eV on average.", "Coordinates of k are in the reciprocal axes of the conventional cell.", "The remaining notes are on the crystal's structure and ground state.", "The magnetic orders were compared without spin–orbit coupling, which is strong on Re, and can change which is lowest.", "r²SCAN can choose the wrong magnetic order, or give one to a crystal that really has none."], "caution": "Some of these results are doubtful; see the notes after them.", "values": {"refractive_index_at_long_wavelengths": 2.1, "electronic_permittivity": 4.43, "refractive_index_at_589_nm": 2.23, "refractive_index_at_589_nm_by_polarisation": {"along a": 2.15, "along b": 2.31, "along c": 2.23}, "birefringence_at_long_wavelengths": 0.034, "birefringence_at_589_nm": 0.156, "abbe_number": null, "onset_of_direct_absorption_at_1_per_μm_eV": 2.02, "onset_above_band_gap_eV": 0.18, "onset_of_direct_absorption_at_10_per_μm_eV": 3.16, "direct_absorption_at_589_nm_per_μm": 1.7, "efficiency_of_an_ideal_solar_cell_0.5_μm_thick_by_direct_absorption_percent": 15.8}, "structure": {"cell": {"a": 7.478, "b": 10.467, "c": 7.395}, "sites": [["Y", "4a", 0.0379, 0, 0], ["Y", "8c", 0.2321, 0.2676, 0.7569], ["Re", "4a", 0.502, 0, 0], ["O", "4b", 0, 0.13, 0.25], ["O", "4b", 0, 0.5727, 0.25], ["O", "4b", 0, 0.8631, 0.25], ["O", "8c", 0.1748, 0.3705, 0.038], ["O", "8c", 0.2029, 0.378, 0.4762]], "relaxed_in": "r²SCAN", "starting_structure": "a calculated one from the Materials Cloud three-dimensional crystals database, as copied in the data set Massive Atomic Diversity"}, "ground_state": {"method": "r²SCAN", "program": "dft", "energy_above_hull_meV_per_atom": 24, "magnetic_order": "antiferromagnetic"}, "notes_on_the_results": {"notes": ["Every transition is moved up by 1.27 eV, which makes the least direct gap 1.87 eV, as in HSE06. The band gap in HSE06 is 1.84 eV, and without phonons nothing is absorbed between the two.", "The transition across r²SCAN's least direct gap, at the zone-boundary point k = (0, 0, 0.5), is forbidden or nearly so: its Kane energy 2|p|²/m is under 0.01 eV. No transition at that point up to 3.0 eV higher has a mean Kane energy of 1 eV.", "Some polarisation reaches 1 per μm at 1.98 eV, and at 2.13 eV all of them do, a spread of 0.14 eV. By axis, it is first reached at 1.98 eV along a, 2.01 eV along b and 2.13 eV along c.", "Up to 9 eV, the mean ε₂, smoothed, has peaks of 0.40 at 2.2 eV, 2.5 at 3.2 eV, 0.71 at 4.4 eV and 3.2 at 6.1 eV.", "Light of 589 nm lies above the direct gap, so the index there is the real part of a complex one, which we haven't tested and which can change fast with the wavelength. The mean index doesn't rise from 656 nm to 486, where it is 2.21 and 2.20, so it has no Abbe number.", "Sunlight (AM1.5G) offers 18.5 mA/cm² above the band gap of 1.84 eV, of which a film 500 nm thick on a mirror, with no reflection at its front, absorbs 11.2. With only the radiative loss of a perfect absorber with that gap, a film's efficiency would be 15.8%. That is as uncertain as the absorption near the edge.", "The shift exceeds the gap that it corrects, so the strength of the absorption near the edge is uncertain. Where that absorption is strong, the index is uncertain too, even at long wavelengths. In a magnet one shift for all transitions is crude, and those within an ion's own shell, which colour many such crystals, are missing. If p, d or f levels of Re form a band edge, spin–orbit coupling mixes them, which can brighten a weak or forbidden transition, though not one that parity forbids, and can shrink the spread between polarisations.", "HSE06 can hold up moments and open a false gap in a compound of a 4d or 5d metal that is really a metal, as many ruthenates and molybdates are.", "The remaining notes are on the crystal's structure and ground state.", "Without a U, the gap in r²SCAN of a compound with moments on an open d shell can be several times too narrow."]}, "run_times": {"this_property": ["HSE06 single point with band energies (22 atoms, 36 k-points, bands at 4 k-points, spin-polarised): 2.6 min on 16 vCPUs (AMD EPYC).", "r²SCAN single point with independent-particle optics, 2 runs (22 atoms, 128 k-points, spin-polarised): 1.8 min (1 k-point for the optics, 69 empty bands) and 15 min (104 empty bands) on 16 vCPUs (AMD EPYC).", "Together these used 5.2 vCPU-hours."]}}